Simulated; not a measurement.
{"formula": "Tl2Rh2USe6", "space_group": "C2/m", "property": "electric field gradients and quadrupole couplings", "method": {"name": "r²SCAN+rVV10", "program": "dft", "known_error": "In our tests on 74 crystals, none a known magnet or with a U, 83 quadrupole couplings lay typically 10% from the measured ones, but small ones can be far off, and in four salts with nearly degenerate d orbitals Fe's Mössbauer splittings were mostly 1.6 to 3 times too large."}, "notes": ["The gradients are for atoms at rest. Vzz is the tensor's principal value of largest size. A site's number counts its element's sites in the structure's order.", "Spin–orbit coupling is left out, which can move the gradients at and beside Tl and U. In our tests it moved some heavy elements' by next to nothing, and Bi's in Bi₂Se₃ by over half.", "We haven't compared a gradient at Tl with measurement, so the known error doesn't cover it.", "The gradients are those of the magnetic state, whose order, uneven filling of the orbitals or slight distortion can give a site a gradient or an asymmetry that the structure's symmetry forbids. Where it makes a site's atoms differ, the largest is given.", "The remaining notes are on the crystal's structure and ground state.", "A partly filled 5f shell has several states in r²SCAN, and a calculation can end in one that is up to 0.1 eV per atom above the lowest, with another gap and another ranking of the magnetic orders.", "The ground state's moments on uranium are the spins alone, without the orbital moments that spin–orbit coupling brings. The real moments on uranium, and their order, may be quite different, or they may vanish.", "r²SCAN puts the filled 5f levels of uranium too high and the empty ones too low, which can close a gap, and then makes its magnetic order unreliable.", "r²SCAN+rVV10 can give a metal moments that are too large, or that the real one lacks, and can choose the wrong order."], "caution": "Some of these results are doubtful; see the notes after them.", "values": {"sites": {"Tl": {"Vzz_1e21_V_per_m2": -13.5, "asymmetry": 0.01}, "Rh": {"Vzz_1e21_V_per_m2": 0.46, "asymmetry": 0.52, "Vzz_axis": "along b"}, "U": {"Vzz_1e21_V_per_m2": null}, "Se1": {"Vzz_1e21_V_per_m2": -22.4, "asymmetry": 0.12}, "Se2": {"Vzz_1e21_V_per_m2": -18.5, "asymmetry": 0.25}}}, "structure": {"cell": {"a": 6.355, "b": 11.102, "c": 8.121, "beta": 103.01}, "sites": [["Tl", "4g", 0, 0.1511, 0], ["Rh", "4h", 0, 0.3336, 0.5], ["U", "2c", 0, 0, 0.5], ["Se", "4i", 0.3175, 0, 0.3088], ["Se", "8j", 0.2378, 0.1835, 0.6909]], "relaxed_in": "r²SCAN+rVV10", "starting_structure": "a calculated one from the Alexandria database"}, "ground_state": {"method": "r²SCAN+rVV10", "program": "dft", "energy_above_hull_meV_per_atom": 36, "magnetic_order": "ferromagnetic"}, "notes_on_the_results": {"notes": ["In 10²¹ V/m², Vzz comes out as −5.55 (asymmetry 0.02) at U. That isn't given as a value, since the f shell may be partly filled, and this calculation can't be relied on for which of its orbitals are filled.", "At Rh, a coarser mesh of k-points changes the gradient by 10%.", "By Löwdin's projections, Rh's d orbitals hold 8.15 electrons, and dxy + dx²−y² − (dxz + dyz)/2 − dz² is 0.00, with z along the axis of Vzz. These counts move charge from anions to cations, so they compare only between sites with like neighbours, and to about 0.03 electron. A positive imbalance makes Vzz more positive, but uneven p orbitals, which aren't counted, often outweigh it.", "At Tl, Se1 and Se2, a coarser mesh of k-points may change the gradient by up to a quarter, or by 0.04 × 10²¹ V/m² where it is small.", "The remaining notes are on the crystal's structure and ground state.", "Spin–orbit coupling takes the ground state's density of states at the Fermi level from 0.27 to 0.50 per eV per atom."]}, "run_times": {"this_property": ["r²SCAN+rVV10 single point with electric field gradients, 2 runs (11 atoms, spin-polarised): 85 s (384 k-points) and 6.4 min (640 k-points) on 16 vCPUs.", "r²SCAN+rVV10 single point (11 atoms, 360 k-points, spin-polarised): 1.7 min on 16 vCPUs (AMD EPYC).", "Together these used 2.5 vCPU-hours."]}}